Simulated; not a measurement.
{"formula": "Zn5Se4S", "space_group": "R3m", "property": "relaxed structure and formation energy", "method": {"name": "r²SCAN", "program": "dft", "known_error": "On compounds other than oxides and halides in our tests, it missed measured formation enthalpies by 0.06 eV per atom and volumes by 1.6% on average. Its competing phases and elements may have used one too. Put on one zero, their energies agreed within 0.13 meV per atom in nine of ten, but about one magnetic run in fifty ended in another state."}, "notes": ["A learned potential took the relaxation's first steps, and DFT finished it. No distortion of lower symmetry was looked for, except any that an order of spins or orbitals brings, so the crystal may be unstable against one.", "The hull is built from a list of measured and predicted phases of these elements, in the same method. Most of those were relaxed by a learned potential and then loosely by DFT, which in a few left the potential's cell as it was.", "A label such as Zn1 counts that element's sites, in the structure's order.", "The formation energy is relative to hcp Zn, trigonal Se and orthorhombic S₈.", "Our list of phases has no other structure of this formula, so none was compared.", "The relaxed crystal is itself among the listed phases, one from the Materials Project.", "The gap in r²SCAN is typically 20 to 30% too narrow, by our tests."], "structure": {"cell": {"a": 3.967, "c": 48.6}, "sites": [["Zn", "3a", 0, 0, 0], ["Zn", "3a", 0, 0, 0.1978], ["Zn", "3a", 0, 0, 0.3956], ["Zn", "3a", 0, 0, 0.5988], ["Zn", "3a", 0, 0, 0.7968], ["Se", "3a", 0, 0, 0.1474], ["Se", "3a", 0, 0, 0.5484], ["Se", "3a", 0, 0, 0.7464], ["Se", "3a", 0, 0, 0.9495], ["S", "3a", 0, 0, 0.3476]], "relaxed_in": "r²SCAN", "before_relaxation": {"source": "a calculated one from the Materials Project", "space_group": "R3m", "cell": {"a": 4.034, "c": 49.336}, "sites": [["Zn", "3a", 0, 0, 0], ["Zn", "3a", 0, 0, 0.198], ["Zn", "3a", 0, 0, 0.3959], ["Zn", "3a", 0, 0, 0.5985], ["Zn", "3a", 0, 0, 0.7974], ["Se", "3a", 0, 0, 0.1478], ["Se", "3a", 0, 0, 0.5483], ["Se", "3a", 0, 0, 0.7469], ["Se", "3a", 0, 0, 0.9493], ["S", "3a", 0, 0, 0.3478]]}}, "values": {"formation_energy_eV_per_atom": -0.869, "energy_above_hull_meV_per_atom": 8, "cohesive_energy_eV_per_atom": 2.91, "band_gap_eV": 1.89, "gap_is_direct": true, "least_direct_gap_eV": 1.89, "density_g_per_cm3": 5.07, "volume_Å3_per_atom": 22.08, "magnetic_order": "none", "dimensions_of_bonding": 3, "is_polar": true, "nearest_neighbours_Å": {"Zn–S": 2.33, "Zn–Se": 2.44}, "neighbours": {"Zn1": "3 S at 2.39 Å and 1 Se at 2.46 Å [ZnS₃Se tetrahedron]", "Zn2, Zn4 and Zn5": "4 Se at 2.44 to 2.45 Å [ZnSe₄ tetrahedron]", "Zn3": "1 S at 2.33 Å and 3 Se at 2.44 Å [ZnSSe₃ tetrahedron]", "Se1, Se2, Se3 and Se4": "4 Zn at 2.44 to 2.46 Å", "S": "4 Zn (1 at 2.33 and 3 at 2.39 Å)"}, "shortest_distances_of_other_pairs_Å": {"Zn–Zn": 3.8}, "lowest_mixture_of_other_formulas": [{"formula": "ZnSe", "space_group": "F-43m", "share_of_atoms": 0.8, "formation_energy_eV_per_atom": -0.851, "structure_is_from": "the Materials Project"}, {"formula": "ZnS", "space_group": "F-43m", "share_of_atoms": 0.2, "formation_energy_eV_per_atom": -0.982, "structure_is_from": "the Materials Project"}], "energy_above_that_mixture_meV_per_atom": 8}, "measured": ["Measured on ZnS0.2Se0.8 (P63mc): band gap 2.84 eV (nanostructure, UV-vis absorption edge)."], "notes_on_the_results": {"notes": ["Through its 1 Se and 3 S, Zn1 shares corners with 12 Zn (Zn–S/Se–Zn 107 to 112°). Through their 4 Se, Zn2, Zn4 and Zn5 each share corners with 12 Zn (Zn–Se–Zn 109 to 110°). Through its 3 Se and 1 S, Zn3 shares corners with 12 Zn (Zn–S/Se–Zn 107 to 110°).", "No moments survive from a start with parallel spins.", "The band gap is direct, at Γ."]}, "run_times": {"relaxation_and_ground_state": ["r²SCAN single point, 2 runs (10 atoms): 14 s (49 k-points, spin-polarised) and 18 s (200 k-points) on 4 vCPUs (AMD EPYC).", "r²SCAN relaxation (10 atoms, 49 k-points, 4 steps): 13 s on 4 vCPUs (AMD EPYC).", "r²SCAN single point with band energies, 2 runs (10 atoms, 49 k-points): 10 s (bands at 3 k-points) and 15 s (bands at 41 k-points) on 4 vCPUs (AMD EPYC).", "Together these used 4.7 vCPU-minutes."]}}